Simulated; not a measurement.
{"formula": "CuGeSiP3", "space_group": "Cm", "property": "optical response and colour of a metal", "method": {"name": "r²SCAN", "program": "dft", "known_error": "In our tests on 21 metals, its reflectance near 633 nm missed the measured one by 4 percentage points in the median, but by 19 to 28 in copper, TiN and AuAl₂, and in an earlier test by 38 in VN."}, "notes": ["The spectrum is that of independent particles, without local fields or spin–orbit coupling. The free electrons' damping isn't calculated, but taken as 0.1 eV. The transitions between bands are smeared by 0.1 eV, and their lifetimes, which would smooth peaks and dips, are left out.", "A reflectance is a flat surface's at normal incidence, and the colour is that of its mirror reflection in daylight. They and ε are means over polarisations. The film is free-standing and has that mean ε, and the sunlight is AM1.5G. The sphere is far smaller than the wavelength, and a value for a range is a mean over photon energy."], "caution": "The crystal's structure or ground state is in some doubt; see the notes after the results.", "values": {"unscreened_plasma_energy_of_free_electrons_eV": null, "polarisation_of_plasmon_and_onset": "none, as they are those of the mean ε", "lowest_plasmon_eV": null, "interband_onset_eV": null, "reflectance_percent": {"450 nm": 44, "550 nm": 43, "633 nm": 40, "650 nm": 40}, "permittivity_at_633_nm": {"ε1": 20, "ε2": 4.1}, "interband_ε2": {"0.5 eV": 0.91, "0.75 eV": 0.9, "1 eV": 1.7, "1.25 eV": 1.6, "1.5 eV": 1.8, "2 eV": 4.6, "3 eV": 18, "5 eV": 15}, "colour_CIELAB": {"L*": 71, "a*": 0, "b*": -2, "C*": 2}, "sunlight_absorbed_by_an_opaque_piece_percent": 61, "daylight_through_a_10_nm_film_percent": 32, "width_of_hyperbolic_range_eV": 0.0, "absorption_of_a_small_sphere_in_water_um2_per_um3": {"400 to 700 nm": 4.8, "700 to 1350 nm": 0.81}, "mean_interband_ε2_from_800_to_2500_nm": 1.4}, "structure": {"cell": {"a": 12.36, "b": 3.731, "c": 5.319, "beta": 115.37}, "sites": [["Cu", "2a", 0, 0, 0], ["Ge", "2a", 0.3353, 0, 0.3242], ["Si", "2a", 0.6615, 0, 0.6481], ["P", "2a", 0.161, 0, 0.9026], ["P", "2a", 0.503, 0, 0.2409], ["P", "2a", 0.8333, 0, 0.5939]], "relaxed_in": "r²SCAN", "starting_structure": "a calculated one from the Open Quantum Materials Database"}, "ground_state": {"method": "r²SCAN", "program": "dft", "energy_above_hull_meV_per_atom": 7, "magnetic_order": "none"}, "notes_on_the_results": {"notes": ["In this method it is a semimetal, whose few free carriers depend on how the Fermi level is smeared. Their plasma energy comes out about 0.7 eV (1.0 along b, 0.5 at 17° from a and 0.4 at 42° from c), which is too rough to count as a value, and the plasmon gets none either.", "Up to 8 eV, the mean ε₂ of the transitions between bands has local peaks of 18 at 3.3 eV and 15 at 5.1 eV. It is already over 1 at 0.3 eV, the lowest energy that is looked at, so no onset is given. But it falls under 1 higher up. Counting only energies below 5 eV, it stays there longest from 0.42 eV, and that stretch ends at 0.84 eV.", "At 633 nm, depending on the polarisation, the reflectance runs from 36 to 44%, a contrast of 9 points by the unrounded values.", "The absorption of a small sphere of it in water has no strong, clear peak between 0.5 and 5 eV, but rises to 32 μm² per μm³ by 5 eV. The sphere's plasmon needs ε₁ near −3.5 and a small ε₂.", "From 5.22 eV to 5.36 eV, ε₁ is negative for one polarisation and positive for another. But to count as hyperbolic it has to be larger in size than ε₂ in both, and no such range is 0.05 eV wide. Within that stretch it comes nearest at 5.25 eV, where ε is −0.63 + 18i along b and 0.43 + 13i at 9° from a.", "The remaining notes are on the crystal's structure and ground state.", "The ground state's bands, in r²SCAN, touch or overlap only slightly, and that functional can close a real gap."]}, "run_times": {"this_property": ["r²SCAN single point with independent-particle optics (6 atoms, 512 k-points, 33 empty bands): 17 min on 4 vCPUs (AMD EPYC)."]}}